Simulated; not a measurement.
{"formula": "Ni3B7O13I", "space_group": "F-43c", "property": "phonon spectrum", "method": {"name": "harmonic phonons by finite displacements in r²SCAN+U", "program": "The DFT code for the forces and phonopy 4.13 for the interpolation, with our own scripts for the force constants and sums", "known_error": "In our tests of r²SCAN on magnetic insulators, mostly with a U, the highest optical frequency at Γ, without any longitudinal shift, was typically 1% from the measured one and at worst 35% (17 crystals), and the entropy, which lacks the spins' part, up to 22% too low (4)."}, "notes": ["The force constants are from frozen waves at 4 distinct wavevectors, on a superlattice that is at least 17 Å across.", "Its magnetic state has less symmetry than its space group, as has any distortion that comes with it, which can split modes, and where it makes two kinds of one named point, the softer is listed.", "The LO–TO splitting is from Born charges and ε∞ found by perturbation theory with PBEsol+U, on the crystal as relaxed in PBEsol+U, with a U of 6.2 eV on Ni, so the longitudinal modes and the highest frequency are less sure than the rest.", "The sums over the modes are given whether or not the crystal survives to each temperature, and leave out anharmonicity, thermal expansion and the spins' part.", "An instability between the calculated wavevectors could be missed, as could a weak one to a uniform strain.", "The Debye temperature is that of a Debye spectrum with the same mean frequency, and can lie far from the usual one, which rests on the sound waves.", "The dispersion's lines are in the reciprocal axes of the conventional cell, and run from Γ up to the wave that doubles the primitive cell. A point with * is interpolated, which is least sure for the lowest branches, and can make a real mode imaginary. At ζ = 0 the longitudinal modes have their shift for that direction. The moments make some equivalent directions unlike. Each line is only one of those, and its indices don't say which. Only the lowest and the highest modes are listed, and … stands for the rest.", "The values leave out spin–orbit coupling.", "The remaining notes are on the crystal's structure and ground state.", "In our tests on oxides of divalent Mn or Ni, the gap in r²SCAN with a U was mostly too narrow, by up to 1.8 eV.", "With spin–orbit coupling a gap in r²SCAN+U is usually too narrow, so it needn't be nearer the real one than the gap without.", "r²SCAN+U can choose the wrong magnetic order, or give one to a crystal that really has none."], "caution": "Some of these results are doubtful; see the notes after them.", "values": {"has_imaginary_modes": false, "highest_frequency_cm-1": 1279, "optical_frequencies_at_gamma_cm-1": [31, 38, 38, 79, 79, 79, 95, 95, 113, 113, 114, 162, 189, 190, 190, 200, 200, 200, 207, 207, 207, 224, 224, 224, 250, 250, 252, 252, 252, 274, 274, 274, 315, 315, 315, 340, 340, 340, 357, 357, 357, 380, 383, 383, 383, 398, 413, 413, 413, 422, 422, 448, 448, 448, 465, 465, 479, 479, 479, 504, 504, 504, 515, 515, 515, 557, 557, 557, 579, 579, 579, 606, 606, 606, 619, 619, 619, 620, 625, 625, 649, 682, 682, 682, 683, 683, 683, 725, 757, 757, 808, 808, 808, 817, 817, 817, 875, 875, 886, 886, 886, 896, 947, 962, 962, 962, 964, 964, 964, 967, 967, 967, 974, 974, 974, 988, 988, 1055, 1055, 1055, 1059, 1059, 1059, 1062, 1096, 1096, 1096, 1147, 1147, 1147, 1156, 1156, 1180, 1180, 1180, 1183, 1228, 1228, 1243, 1243, 1243], "frequencies_at_zone_boundary_cm-1": {"X": [27, 32, 42, 80, 81, 84, 89, 90, 90, 93, 121, 131, 131, 142, 160, 161, 169, 169, 204, 213, 213, 217, 224, 227, 233, 240, 244, 244, 270, 271, 271, 286, 286, 291, 296, 298, 307, 307, 308, 327, 327, 332, 334, 347, 347, 356, 380, 383, 383, 404, 404, 409, 413, 436, 442, 450, 450, 462, 462, 472, 482, 501, 501, 515, 515, 525, 525, 535, 548, 548, 552, 558, 560, 566, 566, 579, 613, 613, 626, 628, 640, 642, 642, 648, 651, 664, 664, 727, 727, 739, 764, 769, 777, 782, 788, 788, 828, 828, 854, 863, 867, 867, 868, 879, 889, 938, 946, 946, 964, 967, 967, 969, 970, 971, 971, 977, 977, 978, 978, 1007, 1040, 1044, 1044, 1077, 1077, 1100, 1118, 1119, 1120, 1120, 1132, 1132, 1152, 1158, 1163, 1183, 1187, 1187, 1195, 1213, 1231, 1231, 1231, 1279], "L": [61, 61, 63, 63, 80, 80, 87, 87, 87, 87, 127, 127, 150, 150, 150, 150, 197, 197, 197, 197, 200, 200, 206, 206, 245, 245, 245, 245, 248, 248, 279, 279, 286, 286, 286, 286, 318, 318, 318, 318, 343, 343, 353, 353, 354, 354, 354, 354, 410, 410, 411, 411, 424, 424, 456, 456, 469, 469, 469, 469, 492, 492, 492, 492, 523, 523, 528, 528, 528, 528, 574, 574, 577, 577, 577, 577, 612, 612, 622, 622, 622, 622, 646, 646, 667, 667, 705, 705, 705, 705, 776, 776, 783, 783, 783, 783, 840, 840, 840, 840, 851, 851, 916, 916, 917, 917, 917, 917, 967, 967, 968, 968, 968, 968, 980, 980, 980, 980, 1003, 1003, 1050, 1050, 1059, 1059, 1059, 1059, 1127, 1127, 1128, 1128, 1128, 1128, 1151, 1151, 1175, 1175, 1175, 1175, 1229, 1229, 1229, 1229, 1238, 1238]}, "dispersion_cm-1": {"(ζ, 0, 0)": {"ζ = 0": [0, 0, 0, 33, 38, 60, 79, 79, 79, 95, 95, 113, 114, 115, 162, 189, 189, 189, 200, 200, 200, "…", 1183, 1228, 1228, 1234, 1243, 1243, 1243], "ζ = 1/2*": [28, 33, 67, 67, 67, 76, 80, 80, 92, 94, 99, 116, 116, 152, 159, "…", 1221, 1237, 1237, 1239, 1264], "ζ = 1": [27, 32, 42, 80, 81, 84, 89, 90, 90, 93, 121, 131, 131, 142, 160, "…", 1195, 1213, 1231, 1231, 1231, 1279]}, "(ζ, ζ, 0)": {"ζ = 0": [0, 0, 0, 31, 38, 61, 79, 79, 79, 95, 95, 113, 114, 115, 162, 189, 189, 189, 199, 200, "…", 1183, 1228, 1228, 1234, 1243, 1243, 1243], "ζ = 1/2*": [39, 61, 63, 73, 76, 79, 81, 85, 91, 92, 115, 126, 140, 145, 163, "…", 1225, 1229, 1230, 1248, 1249], "ζ = 1": [27, 32, 42, 80, 81, 84, 89, 90, 90, 93, 121, 131, 131, 142, 160, "…", 1195, 1213, 1231, 1231, 1231, 1279]}, "(ζ, ζ, ζ)": {"ζ = 0": [0, 0, 0, 32, 38, 61, 79, 79, 79, 95, 95, 113, 114, 115, 162, 189, 189, 189, 199, 200, "…", 1183, 1228, 1228, 1234, 1243, 1243, 1243], "ζ = 1/4*": [41, 45, 60, 61, 69, 75, 76, 81, 91, 93, 93, 120, 121, 137, 153, 179, 179, "…", 1227, 1227, 1236, 1238, 1238, 1241], "ζ = 1/2": [61, 61, 63, 63, 80, 80, 87, 87, 87, 87, 127, 127, 150, 150, 150, 150, 197, 197, 197, 197, 200, 200, 206, 206, 245, 245, 245, 245, 248, 248, 279, 279, "…", 1151, 1151, 1175, 1175, 1175, 1175, 1229, 1229, 1229, 1229, 1238, 1238]}}, "density_of_states": {"bin_width_cm-1": 100, "percent_of_modes": [7, 7, 11, 10, 10, 9, 8, 6, 5, 11, 5, 8, 4]}, "mean_frequency_cm-1": 611, "mean_frequency_by_element_cm-1": {"Ni": 190, "B": 854, "O": 618, "I": 79}, "debye_temperature_of_the_mean_frequency_K": 1171, "widest_gap_cm-1": 9, "branch_groups": [{"branches": 96, "range_cm-1": [0, 808], "kinetic_energy_percent": {"O": 59, "Ni": 19, "B": 16}}, {"branches": 48, "range_cm-1": [817, 1279], "kinetic_energy_percent": {"B": 55, "O": 45}}], "zero_point_energy_meV_per_atom": 113.6, "vibrational_free_energy_meV_per_atom": {"50 K": 113, "100 K": 112, "200 K": 107, "298 K": 97, "600 K": 39, "1000 K": -86}, "vibrational_entropy_J_per_K_mol_atoms": {"50 K": 1.0, "100 K": 3.0, "200 K": 7.6, "298 K": 12.2, "600 K": 24.2, "1000 K": 35.3}, "isochoric_heat_capacity_J_per_K_mol_atoms": {"50 K": 1.8, "100 K": 4.4, "200 K": 9.5, "298 K": 13.5, "600 K": 20.3, "1000 K": 23.0}, "isochoric_specific_heat_at_298_K_J_per_g_K": 0.554, "mean_on_site_force_constant_N_per_m": {"Ni": 165, "B": 531, "O": 433, "I": 53}, "rms_displacement_along_one_axis_at_298_K_Å": {"Ni": 0.102, "B": 0.063, "O": 0.062, "I": 0.111}, "rms_displacement_along_one_axis_at_0_K_Å": {"Ni": 0.046, "B": 0.049, "O": 0.047, "I": 0.043}}, "structure": {"cell": {"a": 12.051}, "sites": [["Ni", "24c", 0, 0.25, 0.25], ["B", "24d", 0.25, 0, 0], ["B", "32e", 0.0801, 0.0801, 0.0801], ["O", "8a", 0, 0, 0], ["O", "96h", 0.0183, 0.0977, 0.1799], ["I", "8b", 0.25, 0.25, 0.25]], "relaxed_in": "r²SCAN+U (U = 2.4 eV on Ni)", "starting_structure": "a calculated one from the Materials Project"}, "ground_state": {"method": "r²SCAN+U", "program": "dft", "energy_above_hull_meV_per_atom": 0, "magnetic_order": "antiferromagnetic"}, "notes_on_the_results": {"notes": ["Those differ slightly, which adds to the error of any difference between the runs, and can by itself fail a check.", "The optical frequencies at Γ are without the shift of the longitudinal modes, which takes none above the highest.", "The zone's boundary is listed only where a wave doubles the cell. The softest mode there has 59% of its kinetic energy on Ni and 37% on I, and moves the atoms mostly across the wavevector. Ni moves furthest.", "The forces are those of its calculated antiferromagnetic order at 0 K.", "The remaining notes are on the crystal's structure and ground state.", "The ground state's band edges weren't searched for again with spin–orbit coupling, so its gap with that may be too wide."]}, "run_times": {"this_property": ["r²SCAN+U single point, 219 runs (spin-polarised): from 42 s (48 atoms, 4×4×4 k-mesh) to 4.1 min (96 atoms, 32 k-points) on 16 vCPUs, summing to 9.4 h.", "PBEsol+U single point, 3 runs (48 atoms, spin-polarised): from 11 s (3×3×3 k-mesh) to 48 s (5×5×5 k-mesh) on 16 vCPUs (AMD EPYC), summing to 74 s.", "PBEsol+U search for the lowest filling of the orbitals (48 atoms, 2×2×2 k-mesh, spin-polarised, light settings): 2.0 min on 16 vCPUs (AMD EPYC).", "PBEsol+U single point, 2 runs (48 atoms, 3×3×3 k-mesh, spin-polarised): 6.2 to 6.6 min each on 16 vCPUs (AMD EPYC).", "PBEsol+U relaxation (48 atoms, 3×3×3 k-mesh, spin-polarised, 6 steps): 24 s on 16 vCPUs (AMD EPYC).", "PBEsol+U single point with band energies, 4 runs (48 atoms, 5×5×5 k-mesh, spin-polarised): from 49 s (bands at 15 k-points) to 1.9 min (bands at 60 k-points) on 16 vCPUs (AMD EPYC), summing to 5.5 min.", "PBEsol+U DFPT permittivity and Born charges with their ground state (48 atoms, 4×4×4 k-mesh, further k-points of its own for the field's response, spin-polarised): 6.1 min on 16 vCPUs (AMD EPYC).", "phonopy, phonon spectrum and thermal properties from given force constants (48 atoms): 18 s on 4 vCPUs (AMD EPYC).", "phonopy, phonon density of states from given force constants (48 atoms): 8 s on 4 vCPUs (AMD EPYC).", "phonopy, phonon dispersion from given force constants (48 atoms): 2 s on 4 vCPUs (AMD EPYC).", "Together these used 158 vCPU-hours."]}}